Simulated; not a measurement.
{"reaction": "[Ru(OH)₄(H₂O)₂] + NO₃⁻ + H⁺ ⇌ [Ru(NO₃)(OH)₃(H₂O)₂] + H₂O", "what": "Exchange of hydroxide, oxide or water for NO₃⁻, and a proton, to give Ru(IV) with 1 × nitrate, at a net charge of 0", "ligand": {"name": "nitrate", "as_a_neutral_molecule": "HNO₃", "SMILES_without_its_movable_protons,_and_with_its_donors_numbered": "[O-:1][N+]([O-:2])=[O:3]"}, "about": "An equilibrium in water at 25 °C and infinite dilution, of the sort that decides what wet etches, cleans and polishes dissolve and keep in solution. A complex here has one central atom, and is given in its lowest form found, with whatever number of bound waters that has. Ions and ligands are crossed to fill series, so many of these species would really precipitate, polymerise or react further, or form too slowly to be seen, and none of that is considered.", "series": ["Exchange of hydroxide, oxide or water for NO₃⁻, and a proton, to give M(IV) with 1 × nitrate, at a net charge of 0", "Exchange of hydroxide, oxide or water for L, with a charge of −1, and a proton, to give Ru(IV) with 1 × L, at a net charge of 0", "Exchange of hydroxide, oxide or water for NO₃⁻, and a proton, to give Ru(IV) with n × nitrate, at a net charge of 0", "Exchange of hydroxide, oxide or water for NO₃⁻, and a proton, to give Ru(IV) with 1 × nitrate, at a net charge of q"], "method": {"solvent": "There are two models of the water, both inside a continuum. The fuller one gives each solute 12 explicit outer waters, beyond any that are bound to its centre. The other has no outer waters. The continuum has no hydrogen bonds, and hydrates small or highly charged ions too weakly, so without outer waters a reaction that neutralises charge is often too favourable by many powers of ten.", "structures": "The learned potential OrbMol-v2, with a cheap continuum and corrections from DFT, searched the number of bound waters, the donors, the protons' places, the shape and the conformation. The lowest forms were then relaxed in B3LYP-D4 by PySCF, in C-PCM water with SMD's radii, with def2-SVP on H to F, def2-TZVP on heavier atoms (less the main groups' f functions), and diffuse functions on N, chalcogens and halogens. They were ranked by their free energy in ωB97M-V, the main method, less 8 kJ/mol for each bound water, which is our estimate of its gain from outer waters. The lowest was given outer waters, as were any close second and any likely form with one or two more bound waters, which may last only among outer ones. The lowest of those was then taken, by that method and the potential's vibrations, or by DFT's own where those were in doubt. It's used in every method. The model with no outer waters uses the form from which that cluster was begun, which needn't be its own lowest. Except under its clusters, a species is described below as it is with no outer waters.", "outer_waters": "The learned potential searched about 250 arrangements of the outer waters on that form, and B3LYP-D4 relaxed the whole of the likeliest cluster in which the solute keeps its protons and ligands. Its vibrations are from one-sided differences of DFT's forces, less the potential's estimate of their anharmonic error. A solute X has the chemical potential of X(H₂O)₁₂, less that of (H₂O)₁₂ at a twelfth of the liquid's concentration. One minimum so stands for the liquid's many arrangements. Bound waters may come off as it relaxes, which leaves more than 12 outer ones, and those further ones are subtracted at water's own chemical potential. The solute's conformation isn't searched again among the waters, so it may keep an inner hydrogen bond that they would really open. A free ligand, or an ion with only water's ligands, usually has the mean of two or three independent searches. Any CCSD(T) value with outer waters is ωB97M-V's, plus what CCSD(T) changes in the reaction without them, in which each proton is for this counted as H₃O⁺ less H₂O. There is none if a species has another form among the waters.", "free_energies": "All methods share the terms for nuclear motion: a rigid rotor with B3LYP-D4's unscaled harmonic vibrations, from differences of its forces, with Grimme's free-rotor entropy for modes under about 100 cm⁻¹. Small imaginary wavenumbers, which waters' nearly free turns often give, count as real. The terms include the spin's multiplicity and the symmetry number, which for a complex and its clusters is that of its donors on the nearest ideal polyhedron, halved if it's chiral and its ligand isn't. A linear complex has the whole molecule's, if that is larger. Other forms, conformers and orbital degeneracy aren't counted. Solutes are at 1 mol/L, and water is the pure liquid.", "energies": "Final energies are single points by PySCF, in the def2-TZVPD basis with density fitting, in SMD's continuum of water at 25 °C, with SMD18's radii for Br and I and at least 2 Å for each metal. Elements past Kr have def2's scalar-relativistic core potentials, and there is no other relativity, no spin–orbit coupling and no counterpoise correction. The second continuum is C-PCM, with 1.2 times the van der Waals radii (1.32 Å for H, and at least 2.4 Å for metals) and no surface tensions. The values in a vacuum are on the same structures. There most ions with two or more negative charges don't bind their last electrons, which only the basis holds in. Open shells are unrestricted. Several fillings of the centre's open shell were tried where its levels lie close.", "water": "With outer waters, a water molecule's chemical potential is the step from (H₂O)₁₂ to (H₂O)₁₃, by the means of about 16 searches of each. Without them, it's that of one molecule in the continuum, at 55.34 mol/L.", "protons": "With outer waters, the proton's chemical potential is calculated, as the step from (H₂O)₁₂ to H⁺(H₂O)₁₂. Without them it isn't calculated: its hydration free energy is −1112.5 kJ/mol, which Tissandier and colleagues derived from measurements (as given by Kelly, Cramer and Truhlar, J. Phys. Chem. B 111, 408).", "properties": "Charges, spins and Wiberg's bond orders are of ωB97M-V's orbitals in SMD, in intrinsic atomic orbitals that are built on the free atoms' Hartree–Fock orbitals. The frontier levels are that calculation's too, where the lowest empty one is often a diffuse state, and the dipole is about the centre of mass.", "tests": "Of 464 species that were searched again with twice the starts, 13 came out over 14 kJ/mol lower with outer waters, which is 2.5 powers of ten in a constant, and 13 as much higher. The largest fall was 25 kJ/mol. Of 925 searches of outer waters on ions that had several, 1 ended over 25 kJ/mol above their middle one, or the lower of two. Such a stray is left out, but wouldn't be noticed in a complex with a ligand, which nearly always has only one. In 189 reactions with no outer waters, ωB97M-V/def2-QZVPPD was 2.9 kJ/mol from the main method on average (4.2% of their free energies' mean size). In 189 reactions with no outer waters, ωB97M-V by Psi4 was 0.9 kJ/mol from the main method on average (1.3% of their free energies' mean size).", "runs": "The runs below include those on rival forms, whose warnings needn't apply to the forms that are used."}, "results": [{"model": "with 12 outer waters", "equation": "[Ru(OH)₄(H₂O)₂] + NO₃⁻ + H⁺ ⇌ [Ru(NO₃)(OH)₃(H₂O)₂] + H₂O", "known_error": "We found too few measured constants of this sort to check it. As a rough guide, this is the check of our binding constants. Against 553 binding constants that were measured, or follow from measured constants, ωB97M-V's values with 12 outer waters were 2.5 powers of ten off on average (50% of their mean size), with a mean error of +1.8.", "scatter": "Independent searches of one solute's outer waters scatter by about 6 kJ/mol, which here is a standard deviation of about 1.4 in the value.", "log₁₀ K of exchange": {"ωB97M-V": 0.4, "PBE0-D3(BJ)": 0.4, "r²SCAN-D4": 0.0}, "agreement": "The 3 methods agree in sign, and span 0.4. They share the structures and the model of the water, whose errors aren't in that spread."}, {"model": "with no outer waters", "equation": "[Ru(OH)₄(H₂O)₂] + NO₃⁻ + H⁺ ⇌ [Ru(NO₃)(OH)₃(H₂O)₂] + H₂O", "known_error": "We found too few measured constants of this sort to check it. As a rough guide, this is the check of our binding constants. Against 553 binding constants that were measured, or follow from measured constants, ωB97M-V's values with no outer waters were 9.3 powers of ten off on average (185% of their mean size), with a mean error of +9.3.", "log₁₀ K of exchange": {"ωB97M-V": 2.8, "PBE0-D3(BJ)": 5.4, "r²SCAN-D4": 5.3, "LC-ωPBE-D3(BJ)": 4.8}, "agreement": "The 4 methods agree in sign, and span 2.6, or 93% of ωB97M-V's value. They share the structures and the model of the water, whose errors aren't in that spread.", "in_another_continuum": {"ωB97M-V in C-PCM": 4.2}}], "free_energy's_parts_kJ_per_mol": {"ωB97M-V energy in a vacuum": -1434.9, "ωB97M-V SMD solvation": 243.7, "the protons' cited hydration": 1112.5, "B3LYP-D4 nuclear motion, with spin and symmetry": 62.7, "total with no outer waters": -16.0, "ωB97M-V change to the model with outer waters": 13.9, "total with 12 outer waters": -2.1}, "species": [{"species": "[Ru(OH)₄(H₂O)₂]", "spin": "triplet", "spins_tried": ["triplet", "singlet"], "ωB97M-V_⟨S²⟩": 2.009, "coordination_number": 6, "shape": "octahedral", "opposite_each_other": ["H₂O and OH", "H₂O and OH", "OH and OH"], "bonds_to_the_centre": [{"donor": "OH", "B3LYP-D4_lengths_Å": [1.929, 1.934, 1.95, 1.952], "ωB97M-V_bond_orders": [0.72, 0.7, 0.64, 0.62]}, {"donor": "H₂O", "B3LYP-D4_lengths_Å": [2.162, 2.179], "ωB97M-V_bond_orders": [0.24, 0.23]}], "ωB97M-V_charges_e": {"Ru": 1.66, "OH, on average": -0.5, "H₂O, on average": 0.17}, "ωB97M-V_spin_on_the_centre": 1.62, "most_positive_proton": {"on": "O", "ωB97M-V_charge_e": 0.441, "B3LYP-D4_bond_length_Å": 0.972}, "ωB97M-V_levels_eV": {"highest filled": -9.593, "lowest empty": -0.676}, "ωB97M-V_dipole_D": 7.55, "ωB97M-V_SMD_solvation_energy_kJ_per_mol": -168.4, "B3LYP-D4_zero_point_energy_kJ_per_mol": 272.6, "symmetry_number": 2, "searched": {"relaxations by the learned potential": 660, "constitutions ranked by DFT": 35, "forms that DFT began to relax": 18}, "other_forms": [{"form": "[Ru(OH)₄(H₂O)]", "spin": "singlet", "shape": "trigonal bipyramidal", "donors": {"OH": 4, "H₂O": 1}, "free_energy_above_it_with_no_outer_waters_kJ_per_mol": {"ωB97M-V": -3.7, "PBE0-D3(BJ)": -0.7, "r²SCAN-D4": 13.5, "LC-ωPBE-D3(BJ)": 5.0}}, {"form": "[Ru(OH)₄(H₂O)₂]", "spin": "singlet", "shape": "octahedral", "donors": {"OH": 4, "H₂O": 2}, "free_energy_above_it_with_no_outer_waters_kJ_per_mol": {"ωB97M-V": 23.1, "PBE0-D3(BJ)": 33.4, "r²SCAN-D4": 35.5, "LC-ωPBE-D3(BJ)": 38.4}}], "forms_compared_with_outer_waters": {"about": "Each is from its own search, and as DFT left it. Their free energies are by ωB97M-V and the learned potential's vibrations, and are unsure by about 10 kJ/mol. ", "forms": [{"form": "[Ru(OH)₄(H₂O)₂]", "spin": "triplet", "shape": "octahedral", "donors": {"OH": 4, "H₂O": 2}, "free_energy_kJ_per_mol": 0}, {"form": "[Ru(OH)₄(H₂O)]", "spin": "singlet", "shape": "trigonal bipyramidal", "donors": {"OH": 4, "H₂O": 1}, "free_energy_kJ_per_mol": 35}]}, "its_clusters_with_outer_waters": [{"hydrogen_bonds_given_to_the_outer_waters": 7, "hydrogen_bonds_taken_from_them": 6, "ωB97M-V_charge_on_them_e": -0.02, "B3LYP-D4_bonds_to_the_centre_Å": {"OH": [1.943, 1.949, 1.969, 1.976], "H₂O": [2.1, 2.101]}, "ωB97M-V_chemical_potential_less_that_with_no_outer_waters_kJ_per_mol": -36.6}, {"hydrogen_bonds_given_to_the_outer_waters": 7, "hydrogen_bonds_taken_from_them": 7, "ωB97M-V_charge_on_them_e": -0.07, "B3LYP-D4_bonds_to_the_centre_Å": {"OH": [1.931, 1.963, 1.969, 1.979], "H₂O": [2.084, 2.101]}, "ωB97M-V_chemical_potential_less_that_with_no_outer_waters_kJ_per_mol": -42.4}]}, {"species": "NO₃⁻", "spin": "singlet", "ωB97M-V_most_negative_donor's_charge_e": -0.6, "ωB97M-V_levels_eV": {"highest filled": -9.76, "lowest empty": 1.329}, "ωB97M-V_dipole_D": 0.0, "ωB97M-V_SMD_solvation_energy_kJ_per_mol": -255.6, "B3LYP-D4_zero_point_energy_kJ_per_mol": 36.6, "symmetry_number": 6, "searched": {"relaxations by the learned potential": 132, "constitutions ranked by DFT": 1, "forms that DFT began to relax": 1}, "its_clusters_with_outer_waters": [{"hydrogen_bonds_given_to_the_outer_waters": 0, "hydrogen_bonds_taken_from_them": 5, "ωB97M-V_charge_on_them_e": -0.22, "ωB97M-V_chemical_potential_less_that_with_no_outer_waters_kJ_per_mol": 8.0}, {"hydrogen_bonds_given_to_the_outer_waters": 0, "hydrogen_bonds_taken_from_them": 5, "ωB97M-V_charge_on_them_e": -0.22, "ωB97M-V_chemical_potential_less_that_with_no_outer_waters_kJ_per_mol": 6.3}, {"hydrogen_bonds_given_to_the_outer_waters": 0, "hydrogen_bonds_taken_from_them": 6, "ωB97M-V_charge_on_them_e": -0.24, "ωB97M-V_chemical_potential_less_that_with_no_outer_waters_kJ_per_mol": 8.5}]}, {"species": "[Ru(NO₃)(OH)₃(H₂O)₂]", "spin": "triplet", "spins_tried": ["triplet", "singlet"], "ωB97M-V_⟨S²⟩": 2.009, "coordination_number": 6, "shape": "octahedral", "opposite_each_other": ["H₂O and OH", "H₂O and OH", "O of NO₃ and OH"], "bonds_to_the_centre": [{"donor": "O of NO₃", "B3LYP-D4_lengths_Å": [2.113], "ωB97M-V_bond_orders": [0.3]}, {"donor": "OH", "B3LYP-D4_lengths_Å": [1.887, 1.907, 1.923], "ωB97M-V_bond_orders": [0.81, 0.79, 0.74]}, {"donor": "H₂O", "B3LYP-D4_lengths_Å": [2.129, 2.151], "ωB97M-V_bond_orders": [0.27, 0.25]}], "ωB97M-V_charges_e": {"Ru": 1.64, "NO₃": -0.72, "OH, on average": -0.42, "H₂O, on average": 0.16}, "ωB97M-V_spin_on_the_centre": 1.59, "most_positive_proton": {"on": "O", "ωB97M-V_charge_e": 0.447, "B3LYP-D4_bond_length_Å": 0.973}, "ωB97M-V_levels_eV": {"highest filled": -9.981, "lowest empty": -1.394}, "ωB97M-V_dipole_D": 13.02, "ωB97M-V_SMD_solvation_energy_kJ_per_mol": -149.5, "B3LYP-D4_zero_point_energy_kJ_per_mol": 282.3, "symmetry_number": 1, "searched": {"relaxations by the learned potential": 352, "constitutions ranked by DFT": 34, "forms that DFT began to relax": 18}, "other_forms": [{"form": "[Ru(NO₃)(OH)₃(H₂O)]", "spin": "singlet", "shape": "trigonal bipyramidal", "donors": {"O of NO₃": 1, "OH": 3, "H₂O": 1}, "free_energy_above_it_with_no_outer_waters_kJ_per_mol": {"ωB97M-V": -8.2, "PBE0-D3(BJ)": -5.5, "r²SCAN-D4": 7.7, "LC-ωPBE-D3(BJ)": -0.5}}, {"form": "[Ru(NO₃)(OH)₃(H₂O)₂]", "spin": "singlet", "shape": "octahedral", "donors": {"O of NO₃": 1, "OH": 3, "H₂O": 2}, "free_energy_above_it_with_no_outer_waters_kJ_per_mol": {"ωB97M-V": 8.3, "PBE0-D3(BJ)": 18.5, "r²SCAN-D4": 18.0, "LC-ωPBE-D3(BJ)": 23.5}}], "B3LYP-D4_harmonic_wavenumbers_cm⁻¹": "36 53 106 144 150 160 172 182 198 207 229 235 243 279 283 291 329 355 390 411 538 589 612 640 647 712 737 778 813 821 874 933 1051 1063 1310 1491 1566 1573 3533 3715 3719 3734 3738 3768 3791", "B3LYP-D4_atoms_Å": "Ru 0.000 0.000 0.000; O 0.914 1.813 0.586; N 2.092 1.972 1.097; O 2.419 3.113 1.407; O 2.840 0.999 1.258; O -1.487 1.151 -0.405; O 1.752 -1.201 0.149; O -0.849 -1.582 -0.644; O 0.782 0.468 -1.948; O -0.420 -0.289 1.817; H -2.299 0.652 -0.598; H 2.405 -0.661 0.646; H 1.634 -2.039 0.628; H -1.764 -1.426 -0.936; H 0.133 0.892 -2.537; H 1.138 -0.294 -2.439; H -0.765 -1.185 1.975", "forms_compared_with_outer_waters": {"about": "Each is from its own search, and as DFT left it. Their free energies are by ωB97M-V and the learned potential's vibrations, and are unsure by about 10 kJ/mol. ", "forms": [{"form": "[Ru(NO₃)(OH)₃(H₂O)₂]", "spin": "triplet", "shape": "octahedral", "donors": {"O of NO₃": 1, "OH": 3, "H₂O": 2}, "free_energy_kJ_per_mol": 0}, {"form": "[Ru(NO₃)(OH)₃(H₂O)]", "spin": "singlet", "shape": "trigonal bipyramidal", "donors": {"O of NO₃": 1, "OH": 3, "H₂O": 1}, "free_energy_kJ_per_mol": 8}]}, "its_clusters_with_outer_waters": [{"hydrogen_bonds_given_to_the_outer_waters": 6, "hydrogen_bonds_taken_from_them": 6, "ωB97M-V_charge_on_them_e": 0.15, "B3LYP-D4_bonds_to_the_centre_Å": {"O of NO₃": [2.126], "OH": [1.889, 1.932, 1.937], "H₂O": [2.082, 2.122]}, "ωB97M-V_chemical_potential_less_that_with_no_outer_waters_kJ_per_mol": -19.9}], "the_first_cluster's_B3LYP-D4_atoms_Å": "Ru 0.000 0.000 0.000; O 1.072 1.618 0.869; N 2.135 1.549 1.611; O 2.542 2.596 2.101; O 2.690 0.462 1.799; O -1.367 1.329 -0.315; O 1.582 -1.404 0.170; O -1.040 -1.361 -0.905; O 0.952 0.555 -1.766; O -0.604 -0.477 1.725; H -2.147 0.919 -0.751; H 2.225 -0.995 0.785; H 1.335 -2.307 0.552; H -1.905 -0.976 -1.180; H 0.371 0.930 -2.512; H 1.495 -0.184 -2.167; H -1.516 -0.865 1.760; O 0.956 -3.741 1.170; H 0.006 -3.853 0.914; H 1.432 -4.457 0.722; O -3.067 -1.738 1.784; H -3.346 -1.958 2.686; H -2.669 -2.564 1.414; O -3.355 -0.024 -1.703; H -3.228 -0.276 -2.642; H -4.066 -0.577 -1.303; O -2.258 -0.541 -4.191; H -2.611 -0.703 -5.079; H -1.614 -1.269 -4.017; O -1.204 3.534 -1.900; H -0.300 3.851 -1.685; H -1.313 2.789 -1.258; O 0.086 0.827 4.046; H 0.996 0.549 4.226; H -0.148 0.368 3.205; O -5.095 -1.400 -0.101; H -4.432 -1.539 0.615; H -5.383 -2.290 -0.352; O -0.340 -2.352 -3.298; H -0.569 -3.292 -3.345; H -0.567 -2.067 -2.372; O 2.257 -1.589 -2.663; H 2.311 -1.878 -1.733; H 1.430 -2.008 -2.996; O -1.642 -3.596 0.400; H -2.053 -4.253 -0.182; H -1.418 -2.813 -0.177; O 1.396 3.940 -0.904; H 1.282 3.173 -0.310; H 2.067 3.653 -1.542; O -0.480 1.557 -3.685; H -1.205 0.924 -3.888; H -0.878 2.312 -3.188"}], "run_times": ["a search by a learned potential (OrbMol-v2, with a cheap continuum), with single points by B3LYP-D4 in C-PCM water in PySCF, 4 runs (3 to 18 atoms): 18 to 158 s each on 8 vCPUs (AMD EPYC).", "relaxation of the likeliest forms by B3LYP-D4 in C-PCM water, in PySCF, 6 runs (14 to 17 atoms): 127 to 1,154 s each on 8 vCPUs (AMD EPYC, Intel Xeon).", "a search by a learned potential (OrbMol-v2, with a cheap continuum), with single points and forces by B3LYP-D4 in C-PCM water in PySCF, 5 runs (15 to 20 atoms): 123 to 696 s each on 8 vCPUs (AMD EPYC, Intel Xeon).", "relaxation of the likeliest forms by B3LYP-D4 in C-PCM water, in PySCF, 3 runs (3 to 12 atoms): 17 to 244 s each on 4 vCPUs (AMD EPYC, Intel Xeon).", "vibrations by B3LYP-D4 in C-PCM water, in PySCF, 3 runs (3 to 12 atoms): 5 to 330 s each on 4 vCPUs (AMD EPYC, Intel Xeon).", "def2-TZVPD single points in PySCF, in four functionals in SMD water, and in ωB97M-V also in C-PCM and a vacuum, 20 runs (3 to 17 atoms): 11 to 1,045 s each on 4 vCPUs (AMD EPYC, Intel Xeon).", "vibrations by B3LYP-D4 in C-PCM water, in PySCF, 6 runs (14 to 17 atoms): 199 to 453 s each on 16 vCPUs (AMD EPYC, Intel Xeon).", "a search of outer waters by a learned potential (OrbMol-v2, with a cheap continuum), 9 runs (40 to 53 atoms): 419 to 1,070 s each on 32 vCPUs (AMD EPYC, Intel Xeon).", "relaxation with outer waters by B3LYP-D4 in C-PCM water, in PySCF, 9 runs (40 to 53 atoms): 320 to 1,527 s each on 16 vCPUs (AMD EPYC, Intel Xeon).", "def2-TZVPD single points in PySCF, in three functionals in SMD water, 5 runs (48 to 51 atoms): 1,107 to 1,806 s each on 16 vCPUs (AMD EPYC, Intel Xeon).", "vibrations with outer waters by B3LYP-D4 in C-PCM water, in PySCF, 12 runs (40 to 53 atoms): 1,091 to 2,402 s each on 32 vCPUs (AMD EPYC, Intel Xeon).", "def2-TZVPD single points in PySCF, in three functionals in SMD water, 3 runs (40 atoms): 1,095 to 1,129 s each on 8 vCPUs (Intel Xeon).", "def2-TZVPD single points in PySCF, in three functionals in SMD water (53 atoms): 1,644 s on 32 vCPUs (AMD EPYC)."]}